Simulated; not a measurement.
{"material": "amorphous Sb₄₇Ge₁₅Te₃₈", "nominal_atomic_percent": {"Ge": 15.0, "Sb": 47.0, "Te": 38.0}, "how_its_cells_were_made": "A learned potential (a NEP) cooled 6 melts of about 100 atoms (starting temperature 1200 K) at 0.7 to 6.3 K/ps, under 0.3 GPa, and another, PET-MAD, annealed them. VASP, in r²SCAN+rVV10 without spin, then relaxed each glass's atoms and volume at 0 K. The melts were cooled under a load, which was chosen to bring six trial glasses near their measured densities. So fast a quench leaves more disorder than a real glass has, and the composition may really crystallise or unmix.", "cell": "Number 3 of 6. One cell's values scatter about the glass's.", "atoms_in_the_cell": {"Ge": 15, "Sb": 46, "Te": 37}, "structure": {"method": "A learned potential's quench, last relaxed in r²SCAN+rVV10 by our DFT code.", "cubic_cell_side_angstrom": 14.664, "positions_angstrom": {"Ge": [[2.29, 14.02, 2.84], [11.29, 8.02, 12.4], [5.94, 0.47, 3.97], [7.76, 6.69, 2.24], [9.5, 13.5, 3.47], [4.25, 9.94, 8.98], [12.71, 11.07, 3.44], [2.62, 11.64, 11.68], [5.24, 13.92, 12.65], [2.52, 13.53, 13.36], [4.07, 6.41, 11.47], [6.05, 2.79, 11.39], [10.63, 8.53, 5.05], [13.66, 3.22, 14.02], [2.53, 4.47, 11.97]], "Sb": [[2.52, 13.31, 5.48], [9.76, 10.19, 0.96], [7.35, 3.78, 8.81], [5.03, 4.87, 7.38], [9.38, 7.42, 7.71], [14.27, 12.7, 10.48], [14.51, 0.11, 1.91], [1.15, 2.46, 0.85], [5.25, 7.21, 9.09], [7.5, 14.47, 1.89], [9.23, 3.93, 13.63], [9.14, 0.33, 6.95], [2.17, 9.89, 1.35], [13.79, 5.87, 13.41], [11.44, 12.93, 10.44], [8.85, 9.06, 11.62], [9.93, 9.91, 9.1], [6.17, 11.88, 2.16], [0.5, 11.19, 8.14], [7.85, 6.36, 10.1], [11.65, 5.59, 1.68], [8.8, 12.25, 5.78], [11.65, 0.13, 8.31], [2.37, 1.64, 12.97], [11.28, 12.61, 1.72], [2.7, 7.37, 6.24], [11.15, 2.79, 9.66], [11.53, 14.58, 12.83], [0.44, 7.38, 2.9], [13.21, 1.92, 11.66], [8.54, 2.98, 2.98], [8.1, 13.48, 10.15], [13.44, 5.71, 6.27], [0.62, 0.76, 9.94], [14.22, 1.74, 5.09], [3.17, 8.37, 13.24], [11.88, 6.36, 8.72], [0.83, 9.63, 11.95], [14.66, 8.27, 5.68], [2.24, 2.97, 5.14], [13.79, 2.38, 7.92], [3.52, 12.44, 1.01], [4.51, 8.86, 2.87], [7.11, 10.67, 14.4], [6.79, 8.67, 6.43], [14.44, 13.5, 13.93]], "Te": [[14.1, 10.79, 14.38], [3.16, 6.4, 3.48], [0.71, 11.14, 3.59], [12.64, 8.75, 10.02], [5.91, 7.92, 0.58], [6.38, 6.22, 5.21], [3.77, 3.21, 9.89], [7.23, 11.18, 8.69], [4.03, 9.89, 6.0], [10.77, 10.76, 13.01], [6.22, 5.38, 12.63], [1.68, 6.14, 14.63], [14.39, 13.7, 5.85], [5.93, 13.15, 5.69], [1.1, 4.55, 7.55], [6.9, 2.51, 5.26], [11.36, 2.69, 0.7], [4.98, 10.51, 11.82], [7.9, 13.32, 13.1], [10.07, 5.23, 4.0], [0.18, 5.18, 10.87], [10.72, 0.88, 4.64], [9.27, 1.61, 11.62], [12.19, 8.55, 2.61], [9.63, 3.86, 7.17], [8.26, 9.51, 3.97], [5.6, 0.07, 10.06], [1.7, 8.75, 9.13], [5.07, 1.74, 13.81], [11.68, 11.01, 5.9], [2.84, 12.54, 9.11], [3.32, 1.03, 6.84], [9.5, 6.85, 0.11], [6.57, 4.33, 1.54], [14.26, 4.69, 3.19], [3.79, 1.57, 2.73], [10.8, 5.18, 11.65]]}}, "density": {"method": "The volume that VASP's r²SCAN+rVV10 gave after the learned potential's quench.", "known_error": "It was about 4% under the measured density in 32 chalcogenide glasses and films.", "g_per_cm3": 6.01}, "thermal_conductivity": {"method": "Calculated by the harmonic theory of Allen and Feldman, in r²SCAN+rVV10 without spin, by our plane-wave PAW DFT code. That relaxed the cell's atoms again at its volume, to 0.003 eV/Å, and found its force constants by perturbation theory, at 300 eV and Γ. They were interpolated to 4×4×4 wavevectors. The long-ranged forces of the Born charges are left out in this cell, where the filled and empty levels at that k-point, which may be a defect's, lie within 0.5 eV, and the levels there are smeared by 0.05 eV. A mode's diffusivity sums its couplings to the others by the heat flux, and we gave that sum's delta function a Gaussian's standard deviation of 0.3 meV, which is four spacings of the lower half of the modes. The modes have Bose–Einstein statistics, and the structure is frozen at every temperature. Anharmonicity, the long free paths of sound waves, any electrons' heat and a film's interfaces are left out.", "known_error": "It usually reads low, and it failed its check on changes. For about 35 chalcogenide glasses and films at room temperature, it gave a median of about 0.75 of the measured value, and 0.6 to 1.15 for eight in ten. Most bulk selenides read about 0.7, as did Ge₂Sb₂Te₅, the best-measured film, while one laboratory's films and two Te-rich glasses mostly read high. It followed the changes among bulk Ge–Ga–Se glasses, but among like tellurides it did worse than assuming none. Other temperatures are unchecked, and many such glasses soften or crystallise below 600 K.", "at_300_k_w_per_m_k": 0.177, "along_x_y_and_z_at_300_k_w_per_m_k": [0.178, 0.174, 0.179], "by_temperature_w_per_m_k": {"100 K": 0.165, "150 K": 0.172, "200 K": 0.175, "250 K": 0.176, "300 K": 0.177, "400 K": 0.177, "500 K": 0.178, "600 K": 0.178}}, "notes_on_the_results": {"remarks": ["3 of the 6 melts showed Bragg peaks at first, and ended amorphous only when cooled again, faster."]}, "run_times": ["r²SCAN+rVV10 relaxation, perturbation theory and Allen–Feldman sums in our DFT code (98 atoms): 929 s on 16 vCPUs (AMD EPYC)."]}